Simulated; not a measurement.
{"formula": "FePd14Pt", "space_group": "Amm2", "property": "electric field gradients and quadrupole couplings", "method": {"name": "r²SCAN", "program": "our DFT code", "known_error": "These runs use our DFT code's usual PAW data, as the ground state did."}, "notes": ["The gradients are for atoms at rest. Vzz is the tensor's principal value of largest size. A coupling is the size of eQVzz/h, for the isotope's tabulated quadrupole moment Q (Stone, IAEA, INDC(NDS)-0833, 2021). A site's number counts its element's sites in the structure's order.", "Spin–orbit coupling is left out, which can move the gradients at and beside Pt. In our tests it moved some heavy elements' by next to nothing, and Bi's in Bi₂Se₃ by over half.", "We haven't compared a gradient at Pt with measurement, so the known error doesn't cover it.", "The gradients are those of the magnetic state, whose order, uneven filling of the orbitals or slight distortion can give a site a gradient or an asymmetry that the structure's symmetry forbids. Where it makes a site's atoms differ, the largest is given. An NQR line leaves out the hyperfine field of that order, which would split it.", "The remaining notes are on the crystal's structure and ground state.", "r²SCAN puts the magnetic metals Cr, Fe and Co too low in energy beside many of their compounds, so one that has been made can seem unstable, most of all where that element is among its competing phases.", "r²SCAN can give a metal moments that are too large, or that the real one lacks, and can choose the wrong order."], "caution": "Some of these results are doubtful; see the notes after them.", "structure": {"cell": {"a": 9.034, "b": 5.51, "c": 9.555}, "sites": [["Fe", "2a", 0, 0, 0], ["Pd", "2b", 0.5, 0, 0.1676], ["Pd", "2b", 0.5, 0, 0.6677], ["Pd", "4c", 0.246, 0, 0.8366], ["Pd", "4c", 0.2505, 0, 0.335], ["Pd", "4d", 0, 0.2491, 0.2524], ["Pd", "4e", 0.5, 0.2495, 0.9181], ["Pd", "8f", 0.2445, 0.2474, 0.0838], ["Pt", "2a", 0, 0, 0.5005]], "relaxed_in": "r²SCAN", "starting_structure": "a calculated one from the Alexandria database"}, "values": {"sites": {"Fe": {"Vzz_1e21_V_per_m2": -1.8, "asymmetry": 0.78}, "Pd1": {"Vzz_1e21_V_per_m2": -0.78, "asymmetry": 0.75, "isotope": "105Pd", "quadrupole_coupling_size_MHz": 12.4, "highest_NQR_line_MHz": 3.42}, "Pd2": {"Vzz_1e21_V_per_m2": -2.59, "asymmetry": 0.11, "isotope": "105Pd", "quadrupole_coupling_size_MHz": 41.3, "highest_NQR_line_MHz": 12.3}, "Pd3": {"Vzz_1e21_V_per_m2": -0.89, "asymmetry": 0.97, "isotope": "105Pd", "quadrupole_coupling_size_MHz": 14.2, "highest_NQR_line_MHz": 3.77}, "Pd4": {"Vzz_1e21_V_per_m2": -0.35, "asymmetry": 0.56, "isotope": "105Pd", "quadrupole_coupling_size_MHz": 5.51, "highest_NQR_line_MHz": 1.57}, "Pd5": {"Vzz_1e21_V_per_m2": 2.85, "asymmetry": 0.16, "isotope": "105Pd", "quadrupole_coupling_size_MHz": 45.5, "highest_NQR_line_MHz": 13.6}, "Pd6": {"Vzz_1e21_V_per_m2": -0.83, "asymmetry": 0.65, "isotope": "105Pd", "quadrupole_coupling_size_MHz": 13.2, "highest_NQR_line_MHz": 3.71}, "Pd7": {"Vzz_1e21_V_per_m2": -0.91, "asymmetry": 0.79, "isotope": "105Pd", "quadrupole_coupling_size_MHz": 14.5, "highest_NQR_line_MHz": 3.97}, "Pt": {"Vzz_1e21_V_per_m2": 2.96, "asymmetry": 0.2, "Vzz_axis": "along b (towards a neighbouring Fe)"}}}, "ground_state": {"method": "r²SCAN", "program": "our DFT code", "energy_above_hull_meV_per_atom": 22, "magnetic_order": "ferromagnetic"}, "notes_on_the_results": {"notes": ["By Löwdin's projections in our DFT code, Pt's d orbitals hold 9.00 electrons, and dxy + dx²−y² − (dxz + dyz)/2 − dz² is −0.03, with z along the axis of Vzz. These counts move charge from anions to cations, so they compare only between sites with like neighbours, and to about 0.03 electron. A positive imbalance makes Vzz more positive, but uneven p orbitals, which aren't counted, often outweigh it.", "The gradient at Pd1, Pd2, Pd3, Pd4, Pd5, Pd6, Pd7 and Pt is what is left of large parts that cancel. In our repeats of gradients over 0.3 × 10²¹ V/m² that passed our other checks, our DFT code's and VASP's sizes differed by over a quarter at 3 of 36 sites of Pd.", "At Fe, Pd1, Pd2, Pd3, Pd4, Pd5, Pd6 and Pd7, a coarser mesh of k-points may change the gradient by up to a quarter, or by 0.04 × 10²¹ V/m² where it is small.", "Where the asymmetry is near 1, Vzz's sign and axis say little."]}, "run_times": {"this_property": ["Our DFT code, r²SCAN single point with electric field gradients (16 atoms, 768 k-points, spin-polarised): 9.5 min on 16 vCPUs (Intel Xeon).", "Our DFT code, r²SCAN single point with electric field gradients on a coarser k-mesh as a check (16 atoms, 384 k-points, spin-polarised): 2.6 min on 16 vCPUs (Intel Xeon).", "Our DFT code, r²SCAN single point (16 atoms, 1,008 k-points, spin-polarised): 5.2 min on 16 vCPUs (AMD EPYC).", "Together these used 4.6 vCPU-hours."]}}